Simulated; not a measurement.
{"formula": "TlCaTiBr6", "space_group": "C2/c", "property": "magnetic ground state among collinear orders", "method": {"name": "r²SCAN+U+rVV10 (U = 1.4 eV on Ti)", "program": "dft", "known_error": "On oxides and halides with a U in our tests, it told rightly whether a magnet has a net moment or is an antiferromagnet in 158 of 184, missed measured ordered moments by 0.3 μB on average, and gave an order to 10 of 11 that really have none. Its competing phases and elements may have used any of our builds. Put on one zero, their energies agreed within 0.13 meV per atom in nine of ten, but about one magnetic run in fifty ended in another state."}, "notes": ["The moments are spins alone, and a site's is that within a sphere whose radius is about 0.4 of its atom's shortest bond.", "The values with spin–orbit coupling rest on a further run, with no atom moved and the spins started along c. All the others leave it out.", "In our tests on five chlorides and bromides, the gap in r²SCAN with a U was up to 1.5 eV too narrow.", "A U can give moments to a compound with one d electron that really has none, as it does the metal SrVO₃, and VO₂, whose ions really pair.", "With a U, an order of the d orbitals can distort a crystal far more than it really does."], "caution": "Some of these results are doubtful; see the notes after them.", "structure": {"cell": {"a": 7.184, "b": 12.33, "c": 13.624, "beta": 90.44}, "sites": [["Tl", "4a", 0, 0, 0], ["Ca", "4e", 0, 0.3326, 0.25], ["Ti", "4e", 0, 0.6683, 0.25], ["Br", "8f", 0.1294, 0.4857, 0.8633], ["Br", "8f", 0.1657, 0.1935, 0.8638], ["Br", "8f", 0.2064, 0.1774, 0.363]], "relaxed_in": "r²SCAN+U+rVV10 (U = 1.4 eV on Ti)", "starting_structure": "a calculated one from the Alexandria database"}, "values": {"magnetic_order": "ferromagnetic", "kind_of_order_is_decided_in_this_method": false, "net_moment_μB_per_formula_unit": 1.0, "magnetisation_T": 0.039, "site_moments_μB": {"Ti": 0.89}, "with_spin_orbit": {"sizes_of_spin_moments_μB": {"Ti": 0.89}, "net_spin_moment_μB_per_formula_unit": 1.0}, "without_it_on_the_same_k_points": {"sizes_of_spin_moments_μB": {"Ti": 0.89}, "net_spin_moment_μB_per_formula_unit": 1.0}, "list_of_orders": [{"order": "spins opposed in none of the Ti–Ti pairs at 7.14 Å and all at 7.94 Å", "energy_meV_per_magnetic_atom": -0.2}, {"order": "spins opposed in all of the Ti–Ti pairs at 7.14 Å and none at 7.94 Å", "energy_meV_per_magnetic_atom": -0.2}, {"order": "spins opposed in half of the Ti–Ti pairs at 7.14 Å and half at 7.94 Å", "energy_meV_per_magnetic_atom": -0.1}, {"order": "parallel spins", "energy_meV_per_magnetic_atom": 0}]}, "ground_state": {"method": "r²SCAN+U+rVV10", "program": "dft", "energy_above_hull_meV_per_atom": 40}, "notes_on_the_results": {"notes": ["By their coarse meshes of k-points, the list's energies can be several meV off.", "The crystal's relaxation began in space group P-31c with 18 atoms in the primitive cell, and didn't keep that symmetry.", "The magnetic order is undecided, since the lowest states are too close to rank with confidence. One of them has opposed spins and no net moment, and the values are for another. The spins lie 7.1 Å or more apart and hardly couple, so they would be paramagnetic at all but the lowest temperatures.", "This is the lowest state found from ten collinear starts. The list's distances and energies, per Ti, are from rougher runs with fewer k-points, on the structure relaxed from parallel spins. With the full k-points, and relaxed only where that promised a gain, the best other state lies within 0.1 meV per Ti of it. The gap depends on the order: in r²SCAN+U+rVV10 and on the same k-points, another state, with opposed spins and no net moment, has a gap that is 0.11 eV wider. The list leaves out further states, from 0.0 up.", "The electrons with a U may settle in several states, and this is the lowest that a search found in this cell. The orbitals with a U have less symmetry than the starting structure, and the atoms were free to follow. A run that starts from free atoms' orbitals, with high parallel spins, ends instead in a metal. That lies 47 meV per atom above the lowest state that a search of the orbitals finds, with both on a starting guess that a learned potential had relaxed and DFT hadn't."]}}